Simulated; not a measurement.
{"material": "amorphous Ge₂₀As₁₇Si₁₅S₄₈", "family": "selector and phase-change alloys", "design": {"base": "S", "second": "Ge", "second_percent": 20, "third": "As", "third_percent": 17, "fourth": "Si", "fourth_percent": 15}, "nominal_atomic_percent": {"As": 17.0, "Ge": 20.0, "S": 48.0, "Si": 15.0}, "method": "One cell of this glass, which learned potentials quenched from the melt and DFT then relaxed. One cell's values scatter about the glass's. The melts were cooled under a load, which was chosen to bring six trial glasses near their measured densities. So fast a quench leaves more disorder than a real glass has, and the composition may really crystallise or unmix. VASP then calculated the cells in r²SCAN+rVV10 at one k-point, without spin. A cell counts as relaxed if no force is over 0.15 eV/Å. A learned potential proposes how the ions follow a strain or a field, and directions in which it slides are pinned. That can leave one cell's modulus a fifth too high. The moduli are Voigt's averages, an upper bound. Neighbours are counted within 0.4 Å of the sum of their covalent radii but not across four-membered rings, and their means are over the atoms. The mean bond length averages each kind of bond's median. The formation energy is from the elements' crystals and molecules, whose runs had their own cutoff and k-meshes, with no correction. The electrons' responses are plain r²SCAN's. The spectrum is of independent electrons on a finer mesh, with the empty bands raised by HSE06's shift. Tauc's line is fitted where α is 100,000 to 400,000 per cm. The index is at 1550 nm, from that spectrum alone. The index leaves out the defects' absorption, below the Tauc gap or under 0.25 eV in r²SCAN. A nearly gapless cell's index can be a fifth from the others'.", "check_against_measurements": {"summary": "Against measurements on chalcogenide films and glasses, this method's mean error, and its root-mean-square error in a change, were: density 3% low and 4% (32 cases, and 1 with no value); Young's modulus 14% low and 20% (32 cases); index 7% high and 11% (18 cases); dielectric constant κ 4% high and 24% (8 cases, and 2 with no value); Tauc gap 22% low and 29% (27 cases). Over amorphous materials of all sorts, they were 1% high and 2% for 50 bond lengths, and 1% high and 13% for 53 coordination numbers. Between like materials the Tauc gap did no better than predicting no change. There were too few cases to judge dielectric constant κ. No formation energy or thermal conductivity was compared.", "properties": {"density": {"bar": "met", "least_change_taken_as_resolved": "10%"}, "Young's modulus": {"bar": "missed, with an error in a change of 20%, against a bar of 13% and 44% for predicting no change", "least_change_taken_as_resolved": "22%"}, "refractive index": {"bar": "missed, with an error in a change of 11%, against a bar of 3.5% and 22% for predicting no change", "least_change_taken_as_resolved": "13%"}, "mean bond length": {"bar": "missed, with an error in a change of 2.7% among films, against a bar of 2% and 22% for predicting no change", "least_change_taken_as_resolved": "4%"}, "mean coordination number": {"bar": "missed, with an error in a change of 13% (15% among films), against a bar of 10% and 69% for predicting no change", "least_change_taken_as_resolved": "17%"}}, "failed": {"Tauc gap, between like materials": "an error in a change of 29%, against a bar of 9% and 24% for predicting no change"}}, "atoms_in_the_cell": {"As": 16, "Ge": 20, "S": 47, "Si": 15}, "density_g_per_cm3": 3.063, "youngs_modulus_gpa": 25.304, "mean_coordination": 2.837, "mean_bond_length_angstrom": 2.282, "formation_energy_ev_per_atom": -0.311, "bulk_modulus_gpa": 19.1, "shear_modulus_gpa": 9.891, "failures": [], "structure_from_the_learned_potential": {"cubic_cell_side_angstrom": 13.518, "positions_angstrom": {"As": [[1.458, 3.496, 11.847], [0.227, 2.499, 8.029], [3.926, 8.523, 12.026], [12.289, 11.629, 2.573], [2.35, 10.124, 13.065], [0.304, 12.033, 0.719], [12.325, 1.793, 4.094], [0.541, 12.22, 4.209], [3.969, 10.606, 2.831], [2.116, 9.275, 1.87], [11.344, 0.414, 2.194], [13.456, 2.176, 10.448], [13.261, 0.913, 0.681], [1.006, 0.989, 3.334], [6.092, 11.616, 12.748], [12.285, 12.738, 12.498]], "Ge": [[3.066, 1.904, 4.774], [1.601, 5.356, 10.249], [12.287, 13.32, 5.507], [9.835, 13.017, 5.802], [4.064, 11.581, 0.579], [4.926, 6.846, 2.491], [9.923, 1.907, 8.474], [3.731, 2.904, 11.037], [12.876, 5.676, 9.251], [7.325, 9.952, 0.563], [5.816, 5.38, 7.823], [3.369, 4.801, 8.541], [2.359, 6.785, 2.355], [12.786, 0.242, 7.86], [12.375, 6.405, 1.656], [5.964, 9.17, 2.682], [11.632, 3.751, 8.216], [2.154, 7.768, 10.489], [0.571, 13.385, 10.932], [0.12, 9.041, 4.241]], "S": [[5.831, 6.351, 0.488], [9.694, 9.195, 3.713], [10.92, 3.431, 12.326], [6.073, 3.63, 6.418], [8.763, 12.622, 3.841], [9.043, 11.129, 6.75], [12.236, 7.082, 4.265], [5.723, 13.34, 7.708], [8.978, 1.479, 6.469], [10.879, 0.011, 9.078], [3.701, 3.354, 0.883], [10.553, 9.931, 10.69], [9.883, 7.885, 7.054], [3.062, 7.999, 8.44], [5.146, 1.343, 11.782], [10.814, 4.548, 6.294], [2.053, 8.257, 5.274], [8.233, 2.366, 9.864], [2.373, 0.638, 6.63], [2.334, 6.201, 0.06], [3.631, 11.857, 10.189], [9.354, 2.902, 2.167], [11.87, 8.892, 13.395], [11.666, 6.549, 10.952], [5.556, 6.961, 6.239], [0.434, 9.294, 10.444], [4.608, 0.136, 4.329], [0.488, 12.294, 8.971], [7.582, 3.724, 12.89], [6.538, 9.976, 4.724], [6.226, 10.112, 9.269], [8.901, 0.717, 12.88], [9.328, 11.08, 0.614], [8.393, 5.733, 4.717], [10.121, 6.115, 1.119], [13.184, 7.164, 7.602], [12.326, 9.93, 5.968], [3.726, 10.983, 6.752], [8.192, 8.368, 12.719], [6.38, 1.196, 1.686], [3.798, 2.611, 8.854], [12.628, 4.044, 1.654], [3.23, 0.147, 0.853], [5.428, 4.82, 3.366], [4.765, 4.907, 11.339], [2.411, 5.104, 6.542], [8.0, 5.682, 8.515]], "Si": [[1.716, 7.095, 7.002], [10.946, 8.475, 5.29], [4.975, 10.403, 10.996], [10.664, 4.103, 0.897], [9.177, 5.9, 6.697], [8.018, 2.124, 0.711], [4.129, 13.039, 6.267], [6.353, 5.317, 5.151], [9.945, 9.599, 12.737], [8.528, 10.677, 4.722], [4.867, 11.551, 8.452], [4.188, 5.206, 13.356], [4.746, 1.562, 0.343], [9.028, 2.568, 11.821], [12.152, 8.592, 11.27]]}}, "structure_relaxed_by_dft": {"cubic_cell_side_angstrom": 13.54, "positions_angstrom": {"As": [[1.358, 3.425, 11.862], [0.367, 2.66, 7.915], [3.714, 8.529, 12.264], [12.333, 11.864, 2.29], [1.967, 10.015, 13.417], [0.242, 12.331, 0.345], [12.442, 1.953, 3.995], [0.599, 12.302, 3.907], [3.86, 10.507, 3.114], [2.072, 9.015, 2.225], [11.592, 0.707, 1.935], [13.268, 2.479, 10.301], [0.263, 1.183, 0.891], [1.129, 1.109, 3.232], [5.841, 11.552, 12.99], [11.904, 12.601, 12.396]], "Ge": [[3.562, 1.786, 4.515], [1.583, 5.355, 10.299], [12.442, 13.435, 5.286], [10.037, 13.035, 5.716], [3.841, 11.432, 0.819], [4.864, 6.811, 2.623], [10.108, 2.008, 8.497], [3.669, 2.853, 11.117], [12.933, 5.719, 9.202], [7.197, 9.866, 0.602], [5.965, 5.458, 7.948], [3.486, 4.854, 8.704], [2.337, 6.481, 2.569], [13.144, 0.374, 7.561], [12.391, 6.399, 1.312], [5.942, 9.149, 2.834], [11.751, 3.852, 8.021], [2.036, 7.803, 10.624], [13.021, 0.033, 10.551], [0.434, 8.849, 4.243]], "S": [[5.759, 6.265, 0.62], [9.827, 9.207, 3.529], [10.86, 3.37, 12.38], [6.195, 3.675, 6.558], [8.956, 12.64, 3.766], [9.373, 11.082, 6.631], [12.467, 7.117, 4.068], [5.656, 13.296, 7.99], [9.081, 1.369, 6.568], [11.196, 0.039, 8.956], [3.592, 3.248, 0.954], [10.332, 9.747, 10.582], [10.114, 7.947, 6.857], [3.124, 8.002, 8.62], [5.024, 1.247, 11.914], [10.842, 4.585, 6.106], [2.287, 8.247, 5.368], [8.345, 2.3, 9.85], [2.581, 0.839, 6.438], [2.237, 6.061, 0.257], [3.402, 11.831, 10.396], [9.244, 2.972, 2.194], [11.71, 8.943, 13.336], [11.724, 6.519, 10.942], [5.633, 7.021, 6.345], [0.332, 9.352, 10.474], [5.012, 13.442, 4.499], [0.729, 12.55, 8.909], [7.511, 3.732, 12.88], [6.712, 10.005, 4.803], [5.995, 10.071, 9.527], [8.741, 0.715, 12.945], [9.165, 11.046, 0.519], [8.349, 5.835, 4.654], [10.115, 6.135, 0.995], [13.318, 7.24, 7.56], [12.581, 9.998, 5.614], [3.596, 11.047, 6.929], [8.019, 8.318, 12.709], [6.334, 1.238, 1.778], [3.888, 2.643, 8.923], [12.59, 4.072, 1.555], [3.214, 0.059, 1.118], [5.343, 4.791, 3.54], [4.69, 4.856, 11.495], [2.565, 5.141, 6.663], [8.233, 5.794, 8.462]], "Si": [[1.85, 7.105, 7.137], [11.126, 8.517, 5.058], [4.73, 10.391, 11.233], [10.582, 4.088, 0.89], [9.278, 5.985, 6.571], [7.925, 2.17, 0.731], [4.219, 13.036, 6.397], [6.365, 5.346, 5.248], [9.764, 9.551, 12.66], [8.707, 10.685, 4.634], [4.683, 11.548, 8.689], [4.118, 5.119, 13.514], [4.677, 1.473, 0.454], [8.968, 2.539, 11.87], [12.042, 8.606, 11.235]]}}, "run_times": ["melt and quench on a learned NEP in LAMMPS, and an anneal on PET-MAD-S 1.6, 6 runs (98 to 102 atoms): 1,114 to 1,466 s each on 4 vCPUs (AMD EPYC).", "r²SCAN+rVV10 relaxation in VASP, 6 runs (98 to 102 atoms): 384 to 1,855 s each on 16 vCPUs (AMD EPYC, Intel Xeon).", "r²SCAN response to a field in VASP, 4 runs (98 to 102 atoms): 2,203 to 6,663 s each on 16 vCPUs (AMD EPYC).", "r²SCAN+rVV10 elastic constants in VASP, 6 runs (98 to 102 atoms): 806 to 1,171 s each on 16 vCPUs (AMD EPYC).", "HSE06 levels in VASP, 4 runs (98 to 102 atoms): 146 to 251 s each on 16 vCPUs (AMD EPYC).", "r²SCAN optical spectrum in VASP, 4 runs (98 to 102 atoms): 332 to 810 s each on 16 vCPUs (AMD EPYC, Intel Xeon).", "r²SCAN+rVV10 force constants in VASP, 3 runs (98 to 102 atoms): 481 to 758 s each on 16 vCPUs (AMD EPYC, Intel Xeon)."]}